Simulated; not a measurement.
{"property": "core-level binding energies and their shifts (XPS)", "surface": "bare monoclinic ZrO₂(-111)", "species": "H2S (hydrogen sulfide), adsorbed whole. Its S is bonded to 1 Zr of the surface. It donates 1 hydrogen bond.", "structure_from": "r²SCAN+rVV10 in our DFT code relaxed it, after a search with a learned potential. It's the lowest structure found in which the adsorbate stays whole, but the search also met a lower product of a reaction. In that functional it lies at -0.84 eV from the clean slab and the free adsorbate.", "series": ["Core levels after adsorption of the hydrides of Si, P, S and Cl on bare monoclinic ZrO₂(-111), changing the element", "Core levels after adsorption of the hydrides of group 16 on bare monoclinic ZrO₂(-111), changing the element", "Core levels after adsorption of H2S and the thiols, RSH, on bare monoclinic ZrO₂(-111), changing the group R", "Core levels after adsorption of H2S on bare oxides, changing the oxide", "Core levels after adsorption of H2S on monoclinic ZrO₂(-111), changing how the surface is ended"], "slab": "The slab was cut from the bulk crystal, with 3 trilayers, of which the lowest is held. Its back is bare and relaxed. Here its cell has 72 O, 36 Zr, S and 2 H in all, on 1.33 nm², which makes 0.75 of the added species per nm².", "definition": "A binding energy is the energy that takes one electron out of that atom's core shell, with the other electrons relaxed and the nuclei held, as in the main line of an X-ray photoelectron spectrum (XPS). It counts from the clean face's vacuum level, with the substrate's own lines held where they are on the clean face, as spectra are aligned in practice. A measured spectrum counts from the sample's Fermi level, and so lies several eV lower, so it's the distances between the lines here, the substrate's included, that compare with one. A shift is this line less the other, so that a positive one is a higher binding energy. Its initial-state part is the change in the depth of the shell's Kohn–Sham level without a hole, and its final-state part is the rest, which is negative where the hole is better screened. Satellites, multiplets and vibrations are left out.", "method": "Plane-wave PAW DFT in VASP 6.6.1, in r²SCAN, HSE06 and PBEsol, all on that one structure, with a cutoff of 450 eV, real-space projectors, Gaussian smearing of 0.05 eV, the Γ point, and the Coulomb kernel cut off across the vacuum. The PAW files are O, Zr_sv, S_GW and H. Each energy is the difference of two self-consistent total energies, with and without the hole (ΔSCF). The hole is spherical and has no spin, and the rest of the core is frozen. The runs have no spin. The electron leaves the slab. Our own classical correction turns the thin slab, with a hole in every cell, into a thick solid with one hole. It treats the hole as a charge in a layered dielectric (after Komsa and Pasquarello, Phys. Rev. Lett. 110, 095505, 2013), whose permittivity is the slab's own answer to a field in r²SCAN. With a hole the bands' fillings are held, with few or no empty bands, so VASP's warnings of too few bands and of their order are expected. The energy is minimised until a step gains under 3 meV, or for at most 16 steps (twice, if those still gain over 30), in PBEsol from the ground state's orbitals, and then in each other functional from the last one's. That aims at the state which grows out of the ground state, though where the hole pulls an empty level down, electrons can drift into it. Charges are Bader's, from critic2, and count the hole's own. They're only a rough guide to a shift, since a hole makes its atom's basin swell, and the border between two atoms of one element moves easily. So a species' gain of Bader electrons overstates what the hole draws from the slab, most of all where its atom is bonded to the surface. A bond here is a distance within about 0.4 Å of the sum of two covalent radii.", "scale": "The calculation gives only differences, so each functional is made to match one measured line of each element, which no shift depends on: S 2p3/2 at 170.2 eV in H2S gas (as given by Jolly, 1980); Zr 3d5/2 at 178.8 eV from the Fermi level in zirconium (as given by the X-Ray Data Booklet), with HSE06 made to match r²SCAN on ZrCl4 gas instead; O 1s at 539.9 eV in H2O gas (as given by Ozaki et al., 2016). ", "known_errors": "Our lab check was on OH, water and small molecules on oxides, half of them on TiO₂. r²SCAN missed 14 measured shifts between two lines of one element in one sample by 0.30 eV on average, or 11% of their mean size (HSE06 by 0.31 eV and PBEsol by 0.29 eV), and by 1.1 at most, and had the right sign in 14 of the 14 of 0.2 eV or more. It missed 4 distances between lines of unlike elements by 0.34 eV on average, or 0.16% (HSE06 by 0.26 eV and PBEsol by 0.53 eV), and by 0.5 at most. That met our own marks. It had no case like this one, with such a species on this sort of substrate, so these values' errors may be larger. A transition metal's own line in a compound is less sure: r²SCAN missed 6 measured shifts of Ti, Cr, Fe and Co between gases by 0.45 eV on average, or 18% (HSE06 by 0.30 eV). The scale of Zr is set in a metallic crystal, and carries over to other materials less well. On such scales r²SCAN's binding energies of gases were off from measurements by -0.1 to +0.1 eV for Sn, -1.2 to -0.3 eV for Ti, -1.1 to -0.3 eV for Cr, +0.3 to +0.4 eV for Fe and +0.2 to +0.9 eV for Co (at most 0.3%), and no other element was tested. A distance between such a line and another element's has that error too, and shifts between like compounds should be surer. On the molecules by which we chose the PAW files, r²SCAN's shifts differed on average from those of all-electron PySCF, whose whole core relaxes, by 0.29 eV for S (6%; 6 molecules; 0.05 eV in the final-state part alone), 0.05 eV for Zr (2%; 4 molecules; 0.05 eV in the final-state part alone) and 0.03 eV for O (2%; 8 molecules; 0.05 eV in the final-state part alone). In tests on a few insulators and semiconductors, a line moved by 0.03 eV on average and 0.16 at most with the holes twice as far apart, at the same coverage (21 holes, in PBEsol); by 0.03 eV on average and 0.10 at most with a thicker slab (9 holes, in PBEsol); by 0.01 eV on average and 0.08 at most with a finer k-mesh (15 holes, in PBEsol); by 0.03 eV on average and 0.13 at most with a cutoff of 600 eV and exact projectors (9 holes, in r²SCAN). Between our thin slabs of one compound, the distance of the substrate's own lines from each other varies by up to about 0.4 eV (0.7 in SrTiO₃). No shift of a surface species from a free molecule was checked against measurements, and such a one also has the error of the face's vacuum level. The lines are for this coverage, and include the field of the species in the other cells. In three PBEsol tests outside metals, a quarter of the coverage moved a line by 0.14 to 0.37 eV, or 14 to 27% of the species' change to the vacuum level. A line also depends on its structure: bonds 0.02 Å shorter moved one molecule's Hf 4f by 0.22 eV.", "substrate": {"about": "Its own lines are of a hole on one atom near the clean slab's middle, which is only 4 Å under its outermost atoms, moved by their initial-state shifts to the mean of that element's atoms there.", "binding_energy_eV": {"Zr 3d5/2": {"r²SCAN": 186.73, "HSE06": 186.76, "PBEsol": 186.43}, "O 1s": {"r²SCAN": 535.15, "HSE06": 535.18, "PBEsol": 535.34}}, "standard_deviation_of_those_atoms'_levels_in_r²SCAN_eV": {"Zr": 0.09, "O": 0.29}, "electronic_permittivity_in_the_slab's_middle_in_r²SCAN": 4.9, "change_of_the_vacuum_level_from_the_clean_face's_in_r²SCAN_eV": -0.11}, "lines": [{"line": "S 2p3/2", "atom": "S1", "which_is": "S in H2S, bonded to 2 H, and to Zr of the surface", "atoms_like_it_with_itself": 1, "bond_lengths_ang": {"H": [1.35, 1.38], "surface Zr": [2.85]}, "hydrogen_bonds": ["donated to O, 1.84 Å from the H"], "height_over_the_clean_face's_outermost_heavy_atom_ang": 1.6, "binding_energy_eV": {"r²SCAN": 168.76, "HSE06": 168.83, "PBEsol": 168.72}, "shifts": [{"from": "free H2S's S bonded to 2 H", "eV": {"r²SCAN": -1.44, "HSE06": -1.37, "PBEsol": -1.48}, "initial-state_part_in_r²SCAN_eV": 0.55, "final-state_part_in_r²SCAN_eV": -1.99}], "in_r²SCAN": {"bader_charge_without_and_with_the_hole_e": [-0.13, -0.12], "species'_gain_of_bader_electrons_with_the_hole": 0.25, "correction_for_the_hole's_images_already_included_eV": 2.51}}, {"line": "Zr 3d5/2", "atom": "Zr2", "which_is": "surface Zr bonded to 6 O, and to S of the species", "atoms_like_it_with_itself": 1, "bond_lengths_ang": {"O": [2.08, 2.08, 2.12, 2.17, 2.24, 2.3], "species S": [2.85]}, "height_over_the_clean_face's_outermost_heavy_atom_ang": -1.1, "binding_energy_eV": {"r²SCAN": 186.88, "HSE06": 186.93, "PBEsol": 186.56}, "shifts": [{"from": "the substrate's own line", "eV": {"r²SCAN": 0.15, "HSE06": 0.17, "PBEsol": 0.13}, "initial-state_part_in_r²SCAN_eV": 0.16, "final-state_part_in_r²SCAN_eV": -0.01}], "in_r²SCAN": {"bader_charge_without_and_with_the_hole_e": [2.62, 2.64], "correction_for_the_hole's_images_already_included_eV": 2.17}}], "agreement_of_the_functionals": {"shifts_whose_sign_they_agree_on": 2, "shifts_whose_sign_they_disagree_on": 0, "their_mean_span": "0.08 eV, or 10% of the shifts' mean size"}, "clean_face's_top_atoms'_binding_energies_in_r²SCAN_eV": ["Zr bonded to 6 O, 1.4 Å deep: 186.75", "Zr bonded to 7 O, 1.4 Å deep: 186.50"], "structure": {"about": "In Å, with z along the outward normal. The atoms with lines are numbered, and the rest of the species and the slab's nearest atoms follow.", "cell_ang": [[11.97, 0.0, 0.0], [-4.981, 11.115, 0.0], [0.0, 0.0, 21.0]], "atoms": ["S1 0.00 0.00 0.00", "Zr2 -0.64 -0.65 -2.70", "H 0.77 1.01 -0.54", "H 1.05 -0.79 0.30", "O 1.46 2.34 -1.61", "O -0.59 -1.03 -4.75", "O -1.84 -2.24 -2.07", "O 1.39 -0.07 -2.90", "O 0.63 -2.41 -2.52", "O -2.67 -0.19 -3.53", "O -1.27 1.49 -2.15", "Zr -0.03 3.32 -2.54", "Zr 2.61 1.59 -3.08", "Zr -3.71 -2.11 -3.05", "Zr 2.53 -1.89 -3.07", "Zr -2.33 -0.13 -5.65", "Zr -0.68 -4.10 -2.52", "Zr -3.12 1.84 -3.05"]}, "run_times": ["the ground state of a slab in VASP, in PBEsol and then r²SCAN and then HSE06, with its answer to a field (111 atoms): 2,355 s on 16 vCPUs (Intel Xeon).", "a core hole of a slab in VASP, in PBEsol and then r²SCAN and then HSE06, 2 runs (111 atoms): 2,259 to 2,849 s each on 16 vCPUs (AMD EPYC)."]}